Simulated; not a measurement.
{"formula": "MgCo5Al4", "space_group": "P4/mmm", "property": "magnetic moments under pressure", "method": {"name": "r²SCAN, from cells of slightly less and more volume with the shape and atoms relaxed, at 0 K", "program": "dft", "known_error": "In our tests of r²SCAN on three strongly magnetic metals, the net moment's fall with pressure was within 12% of the measured one in two of them, but three times too small in YFe₂, and in 29 crystals whose d ln m/d ln V was 1 or more, another meta-GGA found no magnetic order in half, and typically differed by a factor of two in the rest."}, "notes": ["The remaining notes are on the crystal's structure and ground state.", "r²SCAN puts the magnetic metals Cr, Fe and Co too low in energy beside many of their compounds, so one that has been made can seem unstable, most of all where that element is among its competing phases."], "caution": "The crystal's structure or ground state is in some doubt; see the notes after the results.", "values": {"log_moment_slope_with_log_volume": null, "hydrostatic_bulk_modulus_GPa": null}, "structure": {"cell": {"a": 2.857, "c": 14.35}, "sites": [["Mg", "1a", 0, 0, 0], ["Co", "1d", 0.5, 0.5, 0.5], ["Co", "2h", 0.5, 0.5, 0.1132], ["Co", "2h", 0.5, 0.5, 0.3053], ["Al", "2g", 0, 0, 0.2046], ["Al", "2g", 0, 0, 0.4017]], "relaxed_in": "r²SCAN", "starting_structure": "a calculated one from the Alexandria database"}, "ground_state": {"method": "r²SCAN", "program": "dft", "energy_above_hull_meV_per_atom": 65, "magnetic_order": "antiferromagnetic"}, "notes_on_the_results": {"notes": ["Under pressure the stress doesn't follow the strain smoothly, as happens near a transition, so the numbers that follow may be far off, and don't count as results. With 2% less and more volume (steps of 0.02 in ln V), and the shape and atoms relaxed, in the same magnetic order, the pressure changes by +3.17 and −1.47 GPa, which is a bulk modulus of 116 GPa. Each 1% of volume changes a by 0.34% and c by 0.32%. The integral of the spin density's size, which is 0.24 μB per atom, changes by −24.38% when squeezed and by +68.88% when stretched. Those make no single slope, as where the spin state changes. The squeezed side alone gives a d ln m/d ln V of 12.19 and the stretched side 34.44, and neither counts as a result.", "The remaining notes are on the crystal's structure and ground state.", "DFT often gives a metal weak moments that the real one lacks, so this one's may not be real.", "In its magnetic order, a distortion strains the crystal by up to 0.7%, which is averaged out in the structure that is given."]}, "run_times": {"this_property": ["r²SCAN relaxation in a fixed cell, 8 runs (20 atoms, 459 k-points, spin-polarised): from 48 s (3 steps) to 75 s (4 steps) on 16 vCPUs (AMD EPYC), summing to 8.0 min."]}}